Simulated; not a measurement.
{"film": "amorphous In–W oxide (In:W = 5:1)", "defect": "one added H", "series": "Added H atoms in amorphous In–W oxide (In:W = 5:1), from site to site", "method": "Plane-wave PAW DFT in our DFT code, at the one k-point (¼, ¼, ¼) and at the film's own fixed lattice. r²SCAN found the structures, with the middle of a smooth cutoff at 330 eV in the searches and then at 540 eV. HSE06, DD-PBE0 and HISS are single points at those structures, at 510 eV. DD-PBE0 has 1/ε∞ = 0.258 of exact exchange, by the film's calculated ε∞, and HISS is a double range-separated hybrid. An even number of electrons was relaxed without spin, and then tested for a lower magnetic state in r²SCAN, but in the hybrids' single points only at saddles with a narrow gap, and where W has about a fifth or more of r²SCAN's highest filled level. \"HSE06, relaxed\" is no single point, but has each structure converged again in HSE06. At each charge DFT relaxed starting structures about the site, and for a full shell that stayed there a learned potential proposed more. The lowest form at the site was taken, which needn't be the lowest in the cell. Where hops were searched, it then settled, step by step, into any lower minimum that it reaches with its electrons kept, either over less than 0.2 eV or, if that minimum is no hop away, by a way no higher than its lowest hop. Values are for the settled form unless they say otherwise. No search was made for single electrons on one or two W ions, which r²SCAN may not hold. H was searched throughout one sphere, of radius 3.5 Å about an O, so its forms lie at different places. At +1 it's a hydroxyl. At −1 it was searched as H⁻ on metal, and separately as a hydroxyl beside two electrons that metals trap within 4.2 Å of the H, and a level takes the lower of those in each method unless it says otherwise. That second search mostly began by drawing two metals together as the O between them made way, or by making room for a lone pair on any Sn, Sb or Ge. It had no learned potential, hops or settling, so how fast its form arises is unknown, and charge 0 wasn't started from it. A hop moves an O or H by over 1.5 Å to another site, or changes what an H is bonded to. It keeps any trapped electrons at every minimum and saddle on its way, and in r²SCAN has a barrier back of at least 0.15 eV. Its barrier is r²SCAN's highest saddle over the start, with no zero-point energy or correction for images. Where it has several, those within 0.1 eV of that one were tested too, and some lower ones, as where its prefactor is large. Its rate adds the waiting time over any of them that lengthens the wait by a quarter or more in some method. An untested one may still be the slowest. A rate is along that one way, and counts no time in any minimum but the start. A hop's end may fall further. A single hop may be undone, so these aren't the activation energies of diffusion. Climbing-image nudged elastic bands (NEBs) ran towards the likeliest neighbouring minima. A saddle was sought at each hump, and any that converged was relaxed down both sides, until saddles, or NEBs with no hump, joined the two ends, or a few rounds had run. The lowest hops found are given, with each sort of end in turn. Rates are from harmonic transition-state theory with quantum modes and no thermal expansion, times Skodje and Truhlar's tunnelling factor for a parabolic barrier. A prefactor is one saddle's rate divided by exp(−barrier/kT), so it includes the zero-point energy, which the barrier leaves out. Every method's rate has r²SCAN's prefactor, in which any other mode within 15 cm⁻¹ of zero counts as 15. The modes are the whole cell's, at the lower cutoff. Structures and charges are r²SCAN's. A metal counts as bonded to O and to H within 2.65 and 2.45 Å for In and 2.55 and 2.25 Å for W. A bond to O is broken or made if it passes that by 0.15 Å on both sides. Coordinates are in Å from the O, the vacant site, the H or the middle of two H.", "film's_making": "The film is modelled by 6 cubic and periodic cells of 165 atoms, with no surface and no hydrogen of their own. They're fully oxidised (In at +3, W at +6), so no cation dopes them, and they have no carriers. A learned potential cooled each from a melt, at 30 K/ps from 1,900 to 700 K, at no pressure. Its cations began mixed at random, and cells so small can't show whether they would separate. r²SCAN relaxed the cells to zero pressure, though a cube keeps a shear stress, mostly of 1 to 2 GPa, and aged them: it put a vacancy (neutral, and +2) or a proton at each O, or a hydride beside each metal atom, relaxed, undid that and relaxed again, and kept forms that were over 0.04 eV lower with no O–O or metal–metal bond. A wider search can still find lower ones. A sputtered or ALD film isn't made so, and its structure may differ.", "known_errors": "A random sample of defects was repeated, across some tens of amorphous oxides of In or Sn with various other cations. At the same structures, 55 r²SCAN barriers differed in VASP by 0.04 eV (root mean square; 5% of their mean). Against the RPA at the same structures, 227 barriers differed by 14% of their mean in r²SCAN, 8% in HSE06, 7% in DD-PBE0 and 18% in HISS (root mean squares). On average r²SCAN's were 7% lower, and HISS's 7% higher. The following tests are of the same methods in amorphous In–Ga–Zn oxides, and not in this film. At 34 sites r²SCAN's search was repeated with twice the effort and another seed. Of their 50 lowest barriers, 37 stayed within 0.05 eV. The rest moved by a median of 24%, and three several-fold, mostly as the defect began in another form. At the full cutoff and with opposite finite differences, 12 hops' r²SCAN prefactors moved by 0.08 of a decade (root mean square; 20%), but the harmonic approximation itself wasn't tested. Converged again in cells eight times as large, in r²SCAN at the lower cutoff, 61 barriers moved by 0.10 eV (root mean square; 12% of their mean), and most where the defect rearranges the film widely. Nine more had saddles whose filled level lay over r²SCAN's conduction edge or within 0.3 eV of it, and at least four of those ionised. Even with their electrons kept at the defect, the nine fell by 25% on average (17% in HSE06 at those structures), and two by over 75%. ", "lab_check": "Nothing that this method gives for defects in this film has been checked against measurements. Against six measured amorphous oxides with Sn or Mg, HSE06's gaps were on average 31% too narrow, and HISS's and DD-PBE0's 12 and 15% off (root mean squares). What follows is of the same method in oxides of In, Ga and Zn alone. We found no measurement of single hops in a film, or of H⁻'s, so only H⁺'s long-range diffusion was tested. For H⁺ in crystalline In₂O₃, HSE06's diffusivity at 450 °C was 6 times the measured one, within our bar of 30 times, but its activation energy was 44% (0.21 eV) too high, which misses our bar of 25%. In amorphous InGaZnO₄, HSE06's diffusivity (a geometric mean of eight cells) was off from four measured ones by a factor of 12 (from the logarithms' root mean square), within the bar of 30, being about 12 times too low at 100 °C and 19 times too high at 400. Its activation energy was 54% (0.44 eV) over the slope through those four, which misses the bar of 25%, and the other methods' were 46 to 68% over. The search was widened after the first comparison, in which HSE06 had a factor of 14 and 61%. The four are from one study, by way of a later paper's figure, of films rich in H whose ratio we took to be 1:1:1, and don't lie on one line: deuterium's slope up to 200 °C is 0.89 eV, and H's from 300 °C is 1.29. In crystalline ZnO, where we set no bar as measured slopes disagree, HSE06's diffusivity at 300 °C was about 85 times two measured ones, which traps may lower. Models of films' anneals and transistors' drift that were built on like calculations have missed their tests against measurements.", "cell": {"atoms": "In50 W10 O105", "side_Å": 13.28, "film's_density_g/cm³": 6.73}, "site": "cell 2, site 117, an O that was chosen at random, apart from its cell's others", "charges": [{"charge": "+1", "start": {"hydrogen_is": "a hydroxyl", "hydrogen": [{"nearest_O_Å": 1.008, "next_O_Å": 1.59, "between_those_O_Å": 2.55, "nearest_O's_metals": "In at 2.18 Å (5 O), In at 2.25 Å (6 O), In at 2.31 Å (6 O)", "Bader_charge_e": 0.63}]}, "search": "32 relaxations at neighbouring places, 91 NEBs and 118 saddles", "hops": [{"hop": "the proton moves to another O", "saddles_on_the_way": 2, "at_the_highest": "H turns on its O", "H_moves_Å": [2.96], "film's_change": {"furthest_move": "O by 0.51 Å", "move_over_0.5_Å": "1 O"}, "saddle": {"its_unstable_mode_moves_most": "H", "hydrogen": [{"nearest_O_Å": 0.963, "next_O_Å": 1.96, "between_those_O_Å": 2.84, "nearest_O's_metals": "In at 2.13 Å (5 O), In at 2.13 Å (6 O)", "Bader_charge_e": 0.55}], "atoms_within_3.5_Å_of_the_moving_H_xyz": "H 0.00 0.00 0.00; O 0.15 -0.91 -0.27; O -1.08 1.64 -0.02; In -1.73 0.19 1.35; In 0.35 1.73 -1.54; In 2.26 -1.17 -0.49; O 2.28 1.01 -0.96; O -0.15 0.59 2.68; O 2.19 -0.35 1.73; O -0.15 0.18 -2.83; In -0.47 -2.85 0.33; O -1.88 -1.89 1.54; O 1.60 -3.11 0.15", "imaginary_wavenumber_cm⁻¹": 480}, "end": {"hydrogen_is": "a hydroxyl", "hydrogen": [{"nearest_O_Å": 1.012, "next_O_Å": 1.6, "between_those_O_Å": 2.57, "nearest_O's_metals": "W at 2.09 Å (6 O), In at 2.24 Å (6 O), In at 2.57 Å (6 O)", "Bader_charge_e": 0.61}]}, "end_over_the_start_eV": {"r²SCAN": 0.9, "HSE06": 0.88, "DD-PBE0": 0.89, "HISS": 0.9, "HSE06, relaxed": 0.86}, "barrier_eV": {"r²SCAN": 1.22, "HSE06": 1.2, "DD-PBE0": 1.2, "HISS": 1.19, "HSE06, relaxed": 1.18}, "barrier's_range_across_methods": {"eV": 0.04, "percent_of_their_mean": 3}, "zero-point_change_eV": -0.01, "rates": {"100 °C": {"prefactor_THz": 9.8, "log10_of_the_rate_per_second": {"r²SCAN": -3.5, "HSE06": -3.3, "DD-PBE0": -3.3, "HISS": -3.1, "HSE06, relaxed": -2.9}, "range_in_decades": 0.5, "H's_rate_over_D's": 1.3}, "250 °C": {"prefactor_THz": 11.0, "log10_of_the_rate_per_second": {"r²SCAN": 1.3, "HSE06": 1.4, "DD-PBE0": 1.5, "HISS": 1.6, "HSE06, relaxed": 1.7}, "range_in_decades": 0.4, "H's_rate_over_D's": 1.2}, "400 °C": {"prefactor_THz": 12.0, "log10_of_the_rate_per_second": {"r²SCAN": 4.0, "HSE06": 4.1, "DD-PBE0": 4.1, "HISS": 4.2, "HSE06, relaxed": 4.3}, "range_in_decades": 0.3, "H's_rate_over_D's": 1.2}}}, {"hop": "the proton moves to another O", "saddles_on_the_way": 1, "H_moves_Å": [3.1], "film's_change": {"furthest_move": "O by 0.68 Å", "move_over_0.5_Å": "1 O"}, "saddle": {"its_unstable_mode_moves_most": "H", "hydrogen": [{"nearest_O_Å": 0.963, "next_O_Å": 2.3, "between_those_O_Å": 3.17, "nearest_O's_metals": "In at 2.09 Å (5 O), In at 2.14 Å (4 O)", "Bader_charge_e": 0.55}], "atoms_within_3.5_Å_of_the_moving_H_xyz": "H 0.00 0.00 0.00; O -0.84 0.45 0.16; O 1.31 -1.88 0.20; In 0.16 -1.83 -1.50; In -0.26 1.75 1.75; O 1.60 0.82 1.85; O -0.95 -0.39 -2.50; In -2.50 0.28 -1.09; O -0.70 -0.97 2.63; In 1.35 -1.31 2.30; O 1.33 1.90 -2.22; O 3.10 -0.19 -0.93", "imaginary_wavenumber_cm⁻¹": 448}, "end": {"hydrogen_is": "a hydroxyl", "hydrogen": [{"nearest_O_Å": 0.984, "next_O_Å": 2.0, "between_those_O_Å": 2.97, "nearest_O's_metals": "In at 2.18 Å (5 O), In at 2.19 Å (5 O), In at 2.41 Å (5 O)", "Bader_charge_e": 0.6}]}, "end_over_the_start_eV": {"r²SCAN": 0.66, "HSE06": 0.69, "DD-PBE0": 0.69, "HISS": 0.72, "HSE06, relaxed": 0.67}, "barrier_eV": {"r²SCAN": 1.28, "HSE06": 1.24, "DD-PBE0": 1.24, "HISS": 1.23, "HSE06, relaxed": 1.23}, "barrier's_range_across_methods": {"eV": 0.06, "percent_of_their_mean": 4}, "zero-point_change_eV": -0.01, "rates": {"100 °C": {"prefactor_THz": 110.0, "log10_of_the_rate_per_second": {"r²SCAN": -3.3, "HSE06": -2.7, "DD-PBE0": -2.7, "HISS": -2.5, "HSE06, relaxed": -2.5}, "range_in_decades": 0.8, "H's_rate_over_D's": 1.3}, "250 °C": {"prefactor_THz": 140.0, "log10_of_the_rate_per_second": {"r²SCAN": 1.8, "HSE06": 2.2, "DD-PBE0": 2.2, "HISS": 2.3, "HSE06, relaxed": 2.3}, "range_in_decades": 0.5, "H's_rate_over_D's": 1.2}, "400 °C": {"prefactor_THz": 160.0, "log10_of_the_rate_per_second": {"r²SCAN": 4.6, "HSE06": 4.9, "DD-PBE0": 4.9, "HISS": 5.0, "HSE06, relaxed": 5.0}, "range_in_decades": 0.4, "H's_rate_over_D's": 1.2}}}, {"hop": "the proton moves to another O", "saddles_on_the_way": 1, "H_moves_Å": [2.25], "film's_change": {"furthest_move": "O by 0.43 Å"}, "saddle": {"its_unstable_mode_moves_most": "H", "hydrogen": [{"nearest_O_Å": 1.152, "next_O_Å": 1.31, "between_those_O_Å": 2.39, "nearest_O's_metals": "In at 2.11 Å (5 O), In at 2.21 Å (6 O), In at 2.23 Å (6 O)", "Bader_charge_e": 0.6}], "atoms_within_3.5_Å_of_the_moving_H_xyz": "H 0.00 0.00 0.00; O -0.33 1.08 0.22; O 0.56 -1.14 0.34; In -0.88 -0.29 1.87; In 1.15 1.49 -1.23; O 0.57 -0.14 -2.36; O -2.72 -0.04 0.63; In 2.67 -1.37 0.01; O 2.99 0.72 -0.52; In -2.08 2.40 -0.16; In 0.14 -3.17 0.76; O 0.60 0.33 3.19; O -1.28 -2.34 2.06; O -1.07 2.63 -1.96", "imaginary_wavenumber_cm⁻¹": 849}, "end": {"hydrogen_is": "a hydroxyl", "hydrogen": [{"nearest_O_Å": 0.976, "next_O_Å": 2.02, "between_those_O_Å": 2.56, "nearest_O's_metals": "In at 2.15 Å (4 O), In at 2.23 Å (6 O), In at 2.28 Å (5 O)", "Bader_charge_e": 0.58}]}, "end_over_the_start_eV": {"r²SCAN": 0.99, "HSE06": 0.91, "DD-PBE0": 0.9, "HISS": 0.83, "HSE06, relaxed": 0.89}, "barrier_eV": {"r²SCAN": 1.47, "HSE06": 1.51, "DD-PBE0": 1.51, "HISS": 1.6, "HSE06, relaxed": 1.5}, "barrier's_range_across_methods": {"eV": 0.13, "percent_of_their_mean": 9}, "zero-point_change_eV": -0.11, "rates": {"100 °C": {"prefactor_THz": 320.0, "log10_of_the_rate_per_second": {"r²SCAN": -5.3, "HSE06": -5.9, "DD-PBE0": -5.9, "HISS": -7.1, "HSE06, relaxed": -5.8}, "range_in_decades": 1.8, "H's_rate_over_D's": 3.7}, "250 °C": {"prefactor_THz": 120.0, "log10_of_the_rate_per_second": {"r²SCAN": -0.1, "HSE06": -0.5, "DD-PBE0": -0.5, "HISS": -1.3, "HSE06, relaxed": -0.4}, "range_in_decades": 1.3, "H's_rate_over_D's": 2.5}, "400 °C": {"prefactor_THz": 71.0, "log10_of_the_rate_per_second": {"r²SCAN": 2.9, "HSE06": 2.6, "DD-PBE0": 2.5, "HISS": 1.9, "HSE06, relaxed": 2.6}, "range_in_decades": 1.0, "H's_rate_over_D's": 2.0}}}], "notes": ["It also shifts to and from a neighbouring place, over less than 0.2 eV and with too low a barrier back to count as a hop."]}, {"charge": "−1", "start": {"hydrogen_is": "H on metal", "hydrogen": [{"nearest_O_Å": 2.5, "its_metals": "In at 1.88 Å (5 O), In at 2.16 Å (5 O), In at 2.35 Å (5 O)", "Bader_charge_e": -0.47}]}, "search": "22 relaxations at neighbouring places, 15 NEBs and 19 saddles", "ionising": "It can give electrons to the conduction band, as it becomes a hydroxyl. In r²SCAN the lowest such way found has its top 1.40 eV over the start. That is only an upper bound, and has no rate, since the band lies well over its true edge at this k-point.", "hops": [{"hop": "H moves among the metals", "saddles_on_the_way": 1, "at_the_highest": "a rearrangement on the way", "H_moves_Å": [2.64], "film's_change": {"furthest_move": "O by 1.91 Å", "move_over_0.5_Å": "3 O and 1 In", "bonds_broken": "2 In–O", "bonds_made": "3 In–O"}, "saddle": {"its_unstable_mode_moves_most": "H", "hydrogen": [{"nearest_O_Å": 2.48, "its_metals": "In at 1.89 Å (4 O), In at 2.25 Å (5 O), In at 2.41 Å (5 O)", "Bader_charge_e": -0.47}], "atoms_within_3.5_Å_of_the_moving_H_xyz": "H 0.00 0.00 0.00; In 0.12 -1.75 -0.69; In 0.48 -0.14 2.19; In -1.96 1.40 0.17; O -0.74 1.52 1.82; O 0.05 -2.04 1.41; O -1.28 -0.96 -2.09; O -0.71 2.26 -1.27; O 1.92 -0.19 -2.00; O 2.76 -1.32 0.55; In -1.18 0.96 -2.83; O 2.30 1.08 2.11; O -3.21 -0.29 0.88", "imaginary_wavenumber_cm⁻¹": 84}, "end": {"hydrogen_is": "H on metal", "hydrogen": [{"nearest_O_Å": 2.528, "its_metals": "In at 1.95 Å (5 O), In at 1.96 Å (4 O)", "Bader_charge_e": -0.45}]}, "end_over_the_start_eV": {"r²SCAN": 0.13, "HSE06": 0.16, "DD-PBE0": 0.17, "HISS": 0.28, "HSE06, relaxed": 0.15}, "barrier_eV": {"r²SCAN": 0.46, "HSE06": 0.53, "DD-PBE0": 0.54, "HISS": 0.67, "HSE06, relaxed": 0.53}, "barrier's_range_across_methods": {"eV": 0.21, "percent_of_their_mean": 39}, "zero-point_change_eV": -0.03, "rates": {"100 °C": {"prefactor_THz": 8.4, "log10_of_the_rate_per_second": {"r²SCAN": 6.7, "HSE06": 5.8, "DD-PBE0": 5.7, "HISS": 3.8, "HSE06, relaxed": 5.8}, "range_in_decades": 2.9, "H's_rate_over_D's": 1.1}, "250 °C": {"prefactor_THz": 7.1, "log10_of_the_rate_per_second": {"r²SCAN": 8.4, "HSE06": 7.8, "DD-PBE0": 7.7, "HISS": 6.4, "HSE06, relaxed": 7.8}, "range_in_decades": 2.0, "H's_rate_over_D's": 1.1}, "400 °C": {"prefactor_THz": 6.7, "log10_of_the_rate_per_second": {"r²SCAN": 9.4, "HSE06": 8.9, "DD-PBE0": 8.8, "HISS": 7.8, "HSE06, relaxed": 8.9}, "range_in_decades": 1.6, "H's_rate_over_D's": 1.1}}}, {"hop": "from H on metal to a hydroxyl", "saddles_on_the_way": 2, "H_moves_Å": [2.8], "film's_change": {"furthest_move": "O by 2.03 Å", "move_over_0.5_Å": "13 O and 7 In", "bonds_broken": "7 In–O", "bonds_made": "6 In–O and 1 W–O"}, "saddle": {"its_unstable_mode_moves_most": "H", "hydrogen": [{"nearest_O_Å": 1.338, "next_O_Å": 2.39, "between_those_O_Å": 2.75, "nearest_O's_metals": "In at 2.20 Å (4 O), In at 2.20 Å (6 O), In at 2.21 Å (6 O)", "its_metals": "In at 1.86 Å (4 O), In at 2.01 Å (4 O), In at 2.41 Å (6 O)", "Bader_charge_e": -0.04}], "atoms_within_3.5_Å_of_the_moving_H_xyz": "H 0.00 0.00 0.00; O 1.05 0.83 -0.04; In -1.77 -0.55 -0.19; In 1.49 -1.28 0.43; O -1.45 1.77 -0.69; In -0.31 2.08 1.18; In 0.39 2.06 -1.73; O 0.37 -2.74 -0.62; O -1.69 0.66 2.20; O -1.75 -1.01 -2.28; O 1.67 -1.21 2.47; O -2.28 -2.62 0.34", "imaginary_wavenumber_cm⁻¹": 1174}, "end": {"hydrogen_is": "a hydroxyl", "hydrogen": [{"nearest_O_Å": 1.0, "next_O_Å": 1.55, "between_those_O_Å": 2.52, "nearest_O's_metals": "In at 2.23 Å (6 O), In at 2.27 Å (4 O), In at 2.29 Å (6 O)", "Bader_charge_e": 0.62}], "trapped_electrons": {"of_the_highest_filled_level": "In with 5 O has 22% (and gains 0.61 e), In with 4 O has 17% (and gains 0.43 e)", "closest_of_those_metals": "In–In at 2.86 Å, against 3.71 in the perfect film"}}, "end_over_the_start_eV": {"r²SCAN": -0.13, "HSE06": -0.24, "DD-PBE0": -0.22, "HISS": -0.06, "HSE06, relaxed": -0.25}, "barrier_eV": {"r²SCAN": 1.33, "HSE06": 1.29, "DD-PBE0": 1.33, "HISS": 1.52, "HSE06, relaxed": 1.28}, "barrier's_range_across_methods": {"eV": 0.24, "percent_of_their_mean": 18}, "zero-point_change_eV": -0.04, "rates": {"100 °C": {"prefactor_THz": 6.6, "log10_of_the_rate_per_second": {"HSE06": -4.7, "DD-PBE0": -5.1, "HISS": -7.8, "HSE06, relaxed": -4.5}, "range_in_decades": 3.3, "H's_rate_over_D's": 2.9}, "250 °C": {"prefactor_THz": 2.8, "log10_of_the_rate_per_second": {"HSE06": 0.0, "DD-PBE0": -0.4, "HISS": -2.2, "HSE06, relaxed": 0.1}, "range_in_decades": 2.3, "H's_rate_over_D's": 1.9}, "400 °C": {"prefactor_THz": 2.0, "log10_of_the_rate_per_second": {"HSE06": 2.6, "DD-PBE0": 2.4, "HISS": 0.9, "HSE06, relaxed": 2.7}, "range_in_decades": 1.8, "H's_rate_over_D's": 1.7}}, "notes": ["At the saddle, in r²SCAN, the highest filled level lies over the conduction edge or within 0.3 eV of it, so in a larger cell the band may take its electrons."]}]}], "note_on_the_runs": "A run of rough relaxations has up to four, with the time of all and the steps of the longest.", "run_times": ["rough r²SCAN relaxations of a search, in our DFT code, 15 runs (166 atoms): 112 to 1,921 s each on 4 vCPUs (AMD EPYC, Intel Xeon).", "rough r²SCAN bands, with their saddles and descents, in our DFT code, 106 runs (166 atoms): 260 to 17,378 s each on 4 vCPUs (AMD EPYC, Intel Xeon).", "r²SCAN saddle search and single point, in our DFT code, 6 runs (166 atoms): 435 to 952 s each on 8 vCPUs (AMD EPYC, Intel Xeon).", "single points in HSE06, DD-PBE0, HISS, with the search for lower states, in our DFT code, 10 runs (166 atoms): 48 to 128 s each on one H100.", "HSE06 saddle search and single point, in our DFT code, 5 runs (166 atoms): 38 to 56 s each on one H100.", "r²SCAN relaxation and single point, in our DFT code, 5 runs (166 atoms): 475 to 854 s each on 8 vCPUs (AMD EPYC, Intel Xeon).", "HSE06 relaxation and single point, in our DFT code, 5 runs (166 atoms): 26 to 48 s each on one H100.", "the whole cell's rough r²SCAN force constants, by finite differences, in our DFT code, 7 runs (166 atoms): 185 to 269 s each on one H100."]}